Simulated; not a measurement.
{"formula": "Ba3CaU2O9", "space_group": "P-3m1", "property": "relaxed structure and formation energy", "method": {"name": "r²SCAN+U (U = 1 eV on uranium)", "program": "dft", "known_error": "On oxides and halides of Ce and uranium in our tests, it missed measured formation enthalpies by 0.04 eV per atom on average."}, "notes": ["A learned potential took the relaxation's first steps, and DFT finished it. No distortion of lower symmetry was looked for, except any that an order of spins or orbitals brings, so the crystal may be unstable against one.", "The values with spin–orbit coupling rest on a further run, with no atom moved and the spins started along c. All the others leave it out.", "The hull is built from a list of measured and predicted phases of these elements, in the same method. Most of those were relaxed by a learned potential and then loosely by DFT, which in a few left the potential's cell as it was.", "The energies of the metals with a U, and of O₂, F₂ and Cl₂, each have a shift that is fitted to measured formation enthalpies.", "A label such as Ba1 counts that element's sites, in the structure's order.", "The formation energy is relative to bcc Ba, fcc Ca, uranium's fitted energy and O₂'s fitted energy.", "Our list of phases has no other structure of this formula, so none was compared.", "The moments on uranium are the spins alone, without the orbital moment, which opposes the spin and is usually as large or larger. The real moments on uranium, and their order, may be quite different, or they may vanish.", "Uranium has no stable isotope, so this crystal is radioactive.", "The formation energy isn't corrected for spin–orbit coupling.", "In our tests on UO₂, CeO₂ and CeF₃, the gap in r²SCAN+U was about 1 to 3 eV too narrow (against the measured gaps in Chen and Kaltsoyannis, J. Phys. Chem. C 126, 11426, 2022; Lukens et al., Chemical Science, 2023; and Itoh et al., Journal of Luminescence, 2009).", "With spin–orbit coupling a gap in r²SCAN+U is usually too narrow, so it needn't be nearer the real one than the gap without.", "r²SCAN+U can choose the wrong magnetic order, or give one to a crystal that really has none."], "caution": "Some of these results are doubtful; see the notes after them.", "values": {"formation_energy_eV_per_atom": -3.456, "energy_above_hull_meV_per_atom": 0, "band_gap_eV": 2.65, "gap_is_direct": true, "least_direct_gap_eV": 2.65, "density_g_per_cm3": 7.05, "volume_Å3_per_atom": 16.83, "magnetic_order": "antiferromagnetic", "kind_of_order_is_decided_in_this_method": true, "net_moment_μB_per_formula_unit": 0.0, "band_gap_with_spin_orbit_eV": 2.31, "dimensions_of_bonding": 3, "is_polar": false, "nearest_neighbours_Å": {"U–O": 2.09, "Ca–O": 2.29, "Ba–O": 2.99}, "neighbours": {"Ba1": "12 O at 3.10 Å [BaO₁₂ cuboctahedron]", "Ba2": "12 O (3 at 2.99, 6 at 3.10 and 3 at 3.22 Å) [BaO₁₂ cuboctahedron]", "Ca": "6 O at 2.29 Å [CaO₆ octahedron]", "U": "6 O (3 at 2.09 and 3 at 2.20 Å) [UO₆ octahedron]", "O1": "2 U at 2.20 Å (180° apart) and 4 Ba (2 at 3.10 and 2 at 3.22 Å)", "O2": "1 U at 2.09 Å, 1 Ca at 2.29 Å and 4 Ba (1 at 2.99 and 3 at 3.10 Å)"}, "shortest_distances_of_other_pairs_Å": {"Ba–U": 3.65, "Ba–Ca": 3.75}, "lowest_mixture_of_other_formulas": [{"formula": "Ba8Ca3U5O24", "space_group": "I4/mmm", "share_of_atoms": 0.667, "formation_energy_eV_per_atom": -3.43, "structure_is_by_analogy": true}, {"formula": "Ba4CaU3O12", "space_group": "I4/mmm", "share_of_atoms": 0.333, "formation_energy_eV_per_atom": -3.439, "structure_is_from": "Alexandria"}], "energy_above_that_mixture_meV_per_atom": -24}, "structure": {"cell": {"a": 6.191, "c": 7.605}, "sites": [["Ba", "1a", 0, 0, 0], ["Ba", "2d", "1/3", "2/3", 0.3518], ["Ca", "1b", 0, 0, 0.5], ["U", "2d", "1/3", "2/3", 0.8315], ["O", "3e", 0.5, 0, 0], ["O", "6i", 0.1738, 0.8262, 0.6739]], "relaxed_in": "r²SCAN+U (U = 1 eV on uranium)", "before_relaxation": {"source": "a calculated one from the Alexandria database", "space_group": "P-3m1", "cell": {"a": 6.236, "c": 7.653}, "sites": [["Ba", "1a", 0, 0, 0], ["Ba", "2d", "1/3", "2/3", 0.3507], ["Ca", "1b", 0, 0, 0.5], ["U", "2d", "1/3", "2/3", 0.8322], ["O", "3e", 0.5, 0, 0], ["O", "6i", 0.1744, 0.8256, 0.6748]]}}, "notes_on_the_results": {"notes": ["Through its 12 O, Ba1 shares faces with 6 Ba, 2 Ca and 6 U, and corners with 12 Ba. Through its 12 O, Ba2 shares faces with 6 Ba, 3 Ca and 5 U, and corners with 12 Ba. Through its 6 O, Ca shares faces with 8 Ba, and corners with 6 U. Through its 6 O, U shares faces with 8 Ba, and corners with 3 Ca and 3 U (U–O–U 180°).", "The relaxed crystal is itself among the listed phases, one from Alexandria.", "Occupations of the f shells' natural orbitals, out of 1 for each spin, with U = 1 eV on uranium: U, majority 1.00, 0.24, 0.23 × 2, 0.09, 0.08 × 2 and minority 0.18 × 3, 0.08 × 3, 0.00. These 5f orbitals are found without spin–orbit coupling, which would mix them, so the real states are combinations of them.", "The electrons with a U may settle in several states, and this is the lowest that a search found in this cell.", "The band gap is direct, at Γ. The valence bands are as high at K, to within 0.01 eV."]}, "run_times": {"relaxation_and_ground_state": ["The learned potential PET-OMat, first guess at the structure, which DFT may not use (15 atoms): 7 s on 4 vCPUs (Intel Xeon).", "r²SCAN+U single point, 12 runs: from 11 s (15 atoms, 36 k-points, light settings) to 2.1 min (15 atoms, 144 k-points, spin-polarised) on 4 vCPUs (Intel Xeon), summing to 8.2 min.", "r²SCAN+U single point, 4 runs (30 atoms, spin-polarised, light settings): from 11 s (32 k-points) to 34 s (18 k-points) on 16 vCPUs, summing to 92 s.", "r²SCAN+U search for the lowest filling of the orbitals, 2 runs (15 atoms, 18 k-points, spin-polarised, light settings): 29 s to 2.4 min each on 4 vCPUs (Intel Xeon).", "r²SCAN+U relaxation (15 atoms, 36 k-points, spin-polarised, 7 steps): 45 s on 16 vCPUs (Intel Xeon).", "r²SCAN+U single point with band energies, 2 runs (15 atoms, 144 k-points, spin-polarised): 28 s (bands at 39 k-points) and 48 s (bands at 12 k-points) on 16 vCPUs.", "r²SCAN+U single point with band energies (15 atoms, 36 k-points, bands at 10 k-points, spin-polarised): 54 s on 4 vCPUs (Intel Xeon).", "r²SCAN+U+SOC single point with band energies, 2 runs (15 atoms, 36 k-points): 88 s (bands at 10 k-points) and 3.5 min (with a search for the band edges over many further k-points) on 16 vCPUs.", "Together these used 3.1 vCPU-hours."]}}